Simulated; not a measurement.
{"film": "amorphous In–Ga oxide (In:Ga = 3:1)", "defect": "one added H", "method": "Plane-wave PAW DFT in VASP 6.6.1, with the potentials In_d, Ga_d_GW, Zn, O and H, at 450 eV, in a periodic amorphous cell of about 72 metal atoms, made self-consistent at the one k-point (¼, ¼, ¼). Each run begins with a rough one in PBEsol, which in a charged cell gives a BRMIX warning, as it starts from neutral atoms. Every run is a single point at a structure that r²SCAN relaxed in our DFT code, in a cell that a learned potential had quenched. A defect's structure is a minimum from a search about one site. It needn't be the lowest there, nor its charge the stable one. The cell has one defect for about 100 O, and a uniform background cancels any charge. Its O are matched to the perfect film's by the least movement, which also names any vacant site, and a distance from the defect is from the nearest of that site and its H. r²SCAN and LAK are meta-GGAs, and HSE06 is a screened hybrid. A quadrupole coupling, as NMR sees it, is C_Q = eQV_zz/h, where V_zz is the largest principal value in size of the electric field gradient at the nucleus, with the atoms at rest and no spin. η is that tensor's asymmetry, from 0 to 1, and near 1 the sign of C_Q means little. Q is 2.85783 for ²H, −25.58 for ¹⁷O, 772 for ¹¹⁵In, 107 for ⁷¹Ga and 122 for ⁶⁷Zn, in mb (Pyykkö, Mol. Phys. 116, 1328, 2018), the last good to 8%. The cores are frozen, so their polarisation is left out. The atoms described are any H, any hydroxyl's O, the nearest metal to any H on metal and, where electrons are trapped, the nearby metal or pair of metals whose spheres gain most s electrons in r²SCAN. Beside an H, those must also match the metals that hold the electrons in our DFT code. If that leaves no O or no metal, the most changed one is added, which is that within 4 Å whose 1s level the defect moves most, up or down. In, Ga and Zn count as bonded to O within 2.65, 2.35 and 2.5 Å, and to H within 2.45, 2.2 and 2.25, and H to O within 1.3.", "film's_making": "The film is modelled by 8 cubic, periodic and stoichiometric cells of 180 atoms, with no surface and no hydrogen of their own. A learned potential cooled each from a melt, at 10 K/ps from 1,900 to 700 K, at no pressure. r²SCAN relaxed the cells to zero pressure, though a cube keeps a shear stress of about 1 GPa, and aged them: it put a vacancy (neutral, and +2) or a proton at each O, or a hydride beside each metal atom, relaxed, undid that and relaxed again, and kept any form that was over 0.04 eV lower with no O–O or metal–metal bond. A wider search can still find lower ones. A sputtered or ALD film isn't made so, and its structure may differ.", "known_errors": "Against PySCF's r²SCAN with all electrons in 11 small molecules, the gradients at In, Ga and Zn were on average 10 to 12% too small with the usual potentials, and 2 to 4% with semicore ones, which free the next s and p shells. With either they were about 4% too small at O, and 3% too large at H. In four cells of amorphous InGaZnO₄, semicore potentials raised In's by 10%, Ga's by 9% and Zn's by 4%. No value here is corrected for that. In five defects' cells with the usual potentials, a cutoff of 600 eV or four k-points moved an element's in r²SCAN by under 1% on average. No larger cell was tried, and no second code has repeated a film.", "lab_check": "Against seven measured couplings of Zn, Ga and O in crystalline oxides and hydroxides, r²SCAN's median miss was 20%, which misses our bar of 15%, LAK's 20% and HSE06's 18%. r²SCAN's were 20 to 26% too small at three Ga, 43% at the one Zn, and up to 17% too large at three O. With semicore potentials, which we tried afterwards, its median miss was 18%. We found none at In or H, or in a film.", "series": "Quadrupole couplings: added H atoms in amorphous In–Ga oxide (In:Ga = 3:1)", "cell": {"name": "cell 4, site 122", "atoms_with_no_defect": "In54 Ga18 O108", "side_Å": 13.26, "film's_density_g/cm³": 6.51}, "charge": "−1", "hydrogen_is": "H on metal", "atoms_within_4_Å_of_the_defect_or_described_below,_by_their_numbers_in_this_cell,_xyz_in_Å": "H 180: 0.00 0.00 0.00; In 30: 0.70 0.37 -1.65; In 45: 0.67 -1.74 0.64; Ga 65: -0.04 2.32 0.56; O 122: -0.63 1.28 1.93; O 109: -1.14 -1.47 1.62; O 74: 2.04 -1.11 -0.85; O 147: -0.63 2.16 -1.20; O 172: -0.36 -2.58 -1.13; O 144: 1.80 2.22 0.22; In 11: -2.47 0.17 1.46; O 179: -2.90 0.03 -0.59; O 100: -0.95 -0.08 -2.89; O 154: 2.40 0.17 2.45; In 49: -2.49 1.54 -1.92; In 21: -2.04 -1.83 -2.36; Ga 59: 3.06 1.46 1.34; In 37: 0.70 0.88 3.50; O 137: 1.60 1.76 -2.84; O 169: 1.67 -2.71 2.13", "about_this_form": ["This form came from a search for H on metal, which usually isn't the lowest at this charge: in r²SCAN a hydroxyl beside a metal–metal bond is often lower.", "The film doesn't go back once this defect is undone, so its changes include a lasting rearrangement."], "nuclei": [{"nucleus": "²H of atom 180", "is": "an H on metal", "neighbours_(and_how_many_O_each_metal_has)": "In at 1.83 Å (4 O), In at 1.97 Å (4 O); nearest O at 2.40 and 2.46 Å", "C_Q_MHz": {"r²SCAN": 0.04, "LAK": 0.041, "HSE06": 0.041}, "η": {"r²SCAN": 0.9, "LAK": 0.92, "HSE06": 0.88}}, {"nucleus": "¹⁷O of atom 122", "is": "the most changed O within 4 Å", "neighbours_(and_how_many_O_each_metal_has)": "Ga at 1.82 Å (4 O), In at 2.10 Å (6 O), In at 2.21 Å (6 O)", "from_the_defect_Å": 2.4, "in_the_perfect_film": "Ga at 1.85 Å (4 O), In at 2.17 Å (6 O), In at 2.31 Å (5 O), In at 2.32 Å (6 O)", "moved_from_there_Å": 0.58, "in_the_perfect_film_in_r²SCAN": {"C_Q_MHz": -2.52, "η": 0.54}, "C_Q_MHz": {"r²SCAN": 5.44, "LAK": 5.17, "HSE06": 5.64}, "η": {"r²SCAN": 0.51, "LAK": 0.54, "HSE06": 0.49}}, {"nucleus": "¹¹⁵In of atom 30", "is": "the nearest metal to an H on metal", "neighbours": "O at 2.03, 2.11, 2.15 and 2.27 Å; H at 1.83 Å; nearest metal Ga at 3.04 Å", "from_the_defect_Å": 1.83, "in_the_perfect_film": "O at 2.04, 2.06, 2.07, 2.32 and 2.57 Å; nearest metal In at 3.37 Å", "moved_from_there_Å": 0.49, "in_the_perfect_film_in_r²SCAN": {"C_Q_MHz": 353, "η": 0.97}, "C_Q_MHz": {"r²SCAN": -287, "LAK": -287, "HSE06": -303}, "η": {"r²SCAN": 0.9, "LAK": 0.89, "HSE06": 0.9}}], "other_atoms_within_4_Å": {"columns": "the atom (and its neighbours), its distance from the defect in Å, C_Q in MHz in the perfect film in r²SCAN, the same here in r²SCAN, LAK and HSE06, and η here in r²SCAN", "rows": ["In 45 (4 O and 1 H, was 5 O) 1.97 273 362 359 382 0.26", "Ga 65 (4 O) 2.39 8.6 -13.0 -13.3 -13.6 0.79", "O 109 (In2Ga) 2.46 4.80 5.01 4.57 5.28 0.26", "O 74 (In4, was In3) 2.47 5.57 3.47 3.30 3.61 0.74", "O 147 (In3Ga) 2.55 -3.43 -3.95 -3.78 -4.08 0.93", "O 172 (In4, was In3) 2.84 4.97 -1.45 -1.39 -1.53 0.92", "O 144 (InGa2) 2.87 5.81 4.37 4.12 4.51 0.66", "In 11 (6 O) 2.87 114 -122 -121 -128 0.66", "O 179 (In3, was In4) 2.96 -2.03 -2.42 -2.22 2.61 0.98", "O 100 (In3Ga) 3.04 3.77 3.27 3.02 3.43 0.34", "O 154 (In2Ga, was In3Ga) 3.43 2.88 3.66 3.46 3.79 0.38", "In 49 (5 O, was 6 O) 3.50 -148 -181 -180 -190 0.03", "In 21 (5 O, was 6 O) 3.61 -229 -229 -226 -243 0.81", "Ga 59 (4 O) 3.65 19.8 21.7 21.8 22.5 0.25", "In 37 (6 O) 3.68 72 113 111 120 0.69", "O 137 (In3) 3.70 5.91 6.07 5.60 6.34 0.08", "O 169 (In3) 3.83 5.32 6.23 5.75 6.53 0.41"]}, "run_times": ["r²SCAN ground state, with core levels and field gradients, in VASP, 2 runs (180 to 181 atoms): 552 to 662 s each on 16 vCPUs (AMD EPYC).", "LAK ground state, with core levels and field gradients, in VASP (181 atoms): 781 s on 16 vCPUs (Intel Xeon).", "HSE06 ground state, with core levels and field gradients, in VASP (181 atoms): 3,852 s on 16 vCPUs (AMD EPYC)."]}